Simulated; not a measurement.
{"title": "Mo dissolved in Ru₂Al₃", "series": ["Guests in Ru₂Al₃, on the Al site", "Guests in Ru₂Al₃, on the Ru site", "Mo in intermetallic compounds, on a host atom's site"], "method": "Plane-wave PAW DFT in our DFT code, in a neutral periodic cell of the ideal crystal, of fixed size, at 0 K, with no zero-point energy or spin–orbit coupling. The learned potential PET-MAD-S 1.6 proposed starting structures, and gives none of the values. r²SCAN relaxed them with quicker settings: a 2×2×2 k-mesh, a smearing of 0.2 eV, coarser grids, larger cores for a host's late metals, and plane waves that fade out around 390 eV. r²SCAN's energies are single points at those structures, on a 5×5×5 mesh (interpolated from a coarser one) with that cutoff at 450 eV and a search for lower electronic and magnetic states, and are extrapolated from a smearing of 0.1 eV to none. PBEsol, RPBE and optB86b-vdW gave single points on the coarse mesh, with spin only where r²SCAN has moments and with those structures stretched to each one's own lattice, and take r²SCAN's correction for the mesh.", "definitions": "A solution energy is that of putting one guest atom in the crystal, and is positive where that costs energy. The guest comes from body-centred cubic Mo. A removed host atom goes to a reservoir at either of two limits. Each is where the host meets that pure element (hexagonal close-packed Ru; face-centred cubic Al) or, if that comes first, where the other element's vacancies cost nothing. Each method has its own limits, which are named as in r²SCAN. These are outer bounds, which ignore antisites, the host's other compounds and any that the guest would form. A relaxation volume is by how much the defect would swell the crystal at a fixed shape (which the bulk modulus also assumes), from the cell's pressure. The strain energy is roughly what that swelling would take off the solution energy, and hasn't been taken off. A route's highest saddle includes the making of any vacancy, and so is its activation energy in equilibrium, along its easiest direction. Routes and sites that aren't listed aren't compared, and may be lower.", "known_errors": "These solution energies haven't been checked against measurements. In compounds, activation energies were on average 51% off the measured ones, and 9 of 10 were too high. That misses our mark for the values. In tests, a final mesh 1.6 times as dense moved 9 solution energies by 0.03 eV on average (0.9% of their size, and 0.06 eV at most). Cells of twice the size moved 15 solution energies by 0.05 eV on average (1.4% of their size, and 0.19 eV at most). VASP in our DFT code's place moved 9 solution energies by 0.01 eV on average (0.3% of their size, and 0.03 eV at most).", "doubts": ["Some of these results are doubtful; see the notes after them."], "host": {"name": "Ru₂Al₃", "structure": "Os₂Al₃ type", "space_group": "I4/mmm (139)", "r²SCAN lattice constants, Å": [3.077, 3.077, 14.287], "r²SCAN bulk modulus, GPa": 194, "supercell": "125 sites, at least 13.01 Å from their images", "formation energy, eV per atom": {"r²SCAN": -0.77, "PBEsol": -0.67, "RPBE": -0.67, "optB86b-vdW": -0.67}, "r²SCAN mean Bader charges, e": {"Ru": -2.96, "Al": 1.98}, "r²SCAN chemical potentials, in eV from the pure elements'": {"Ru-rich": {"Ru": 0.0, "Al": -1.28}, "Al-rich": {"Ru": -1.91, "Al": 0.0}}}, "sites": {"on the Ru site": {"solution energy, eV": {"against pure Ru": {"r²SCAN": 2.06, "PBEsol": 1.9, "RPBE": 1.89, "optB86b-vdW": 1.93}, "Ru-rich": {"r²SCAN": 2.06, "PBEsol": 1.9, "RPBE": 1.89, "optB86b-vdW": 1.93}, "Al-rich": {"r²SCAN": 0.15, "PBEsol": 0.22, "RPBE": 0.21, "optB86b-vdW": 0.26}}, "agreement": "r²SCAN, PBEsol, RPBE and optB86b-vdW put its value against pure Ru from 1.89 to 2.06 eV, a spread of 8% of r²SCAN's value.", "in r²SCAN": {"guest's nearest atoms' distances, Å": {"Ru": [2.44, 3.09, 3.09, 3.09, 3.09], "Al": [2.65, 2.65, 2.65, 2.65, 2.7, 2.7, 2.7, 2.7]}, "guest's Bader charge, e": -1.05, "guest's Bader volume, Å³": 20.5, "guest's moment, μB": 0.0, "relaxation volume, Å³": 5.6, "those distances in the perfect crystal, Å": {"Al": [2.51, 2.51, 2.51, 2.51, 2.65, 2.65, 2.65, 2.65, 2.86], "Ru": [3.02, 3.08, 3.08, 3.08, 3.08]}, "guest's distance from the site, Å": 0.36, "largest move of a host atom, Å": 0.22, "strain energy of the fixed cell, eV": 0.01, "atoms around the guest (x y z from it, Å)": "Ru 0.00 0.00 -2.44; Al -1.69 1.69 -1.16; Al 1.69 -1.69 -1.16; Al 1.69 1.69 -1.17; Al -1.69 -1.69 -1.16; Al 1.54 -1.54 1.61; Al -1.54 1.54 1.61; Al -1.54 -1.54 1.61; Al 1.54 1.54 1.61; Ru 0.00 3.06 0.37; Ru 3.06 0.00 0.37; Ru 0.00 -3.07 0.37; Ru -3.07 0.00 0.37; Al 0.00 0.00 3.26"}}, "on the Al site": {"solution energy, eV": {"against pure Al": {"r²SCAN": 1.19, "PBEsol": 1.17, "RPBE": 1.18, "optB86b-vdW": 1.21}, "Ru-rich": {"r²SCAN": -0.09, "PBEsol": 0.05, "RPBE": 0.06, "optB86b-vdW": 0.09}, "Al-rich": {"r²SCAN": 1.19, "PBEsol": 1.17, "RPBE": 1.18, "optB86b-vdW": 1.21}}, "agreement": "r²SCAN, PBEsol, RPBE and optB86b-vdW put its value against pure Al from 1.17 to 1.21 eV, a spread of 3% of r²SCAN's value.", "in r²SCAN": {"guest's nearest atoms' distances, Å": {"Ru": [2.64, 2.64, 2.64, 2.64, 2.64, 2.64, 2.64, 2.64], "Al": [2.84, 2.84, 3.08, 3.08, 3.08, 3.08]}, "guest's Bader charge, e": 0.83, "guest's Bader volume, Å³": 13.1, "guest's moment, μB": 0.0, "relaxation volume, Å³": 2.9, "those distances in the perfect crystal, Å": {"Ru": [2.65, 2.65, 2.65, 2.65, 2.65, 2.65, 2.65, 2.65], "Al": [2.77, 2.77, 3.08, 3.08, 3.08, 3.08]}, "guest's distance from the site, Å": 0.0, "largest move of a host atom, Å": 0.07, "strain energy of the fixed cell, eV": 0.0, "atoms around the guest (x y z from it, Å)": "Ru 1.53 -1.53 1.52; Ru -1.53 -1.53 1.52; Ru 1.53 1.53 1.52; Ru 1.53 -1.53 -1.52; Ru -1.53 -1.53 -1.52; Ru -1.53 1.53 1.52; Ru -1.53 1.53 -1.52; Ru 1.53 1.53 -1.52; Al 0.00 0.00 2.84; Al 0.00 0.00 -2.84; Al 0.00 -3.08 0.00; Al -3.08 0.00 0.00; Al 3.08 0.00 0.00; Al 0.00 3.08 0.00", "each Wyckoff site's energy over the lowest, with the quicker settings, eV": [["2a", 0.0], ["4e", 0.49]]}}}, "compared": {"Ru-rich": {"lowest of these sites": {"r²SCAN": "Al site", "PBEsol": "Al site", "RPBE": "Al site", "optB86b-vdW": "Al site"}, "each route's highest saddle over the guest on its lowest site, eV": {"by Ru vacancies": {"r²SCAN": 7.71, "PBEsol": 7.23, "RPBE": 6.88, "optB86b-vdW": 7.02}, "by Al vacancies": {"r²SCAN": 2.95, "PBEsol": 2.84, "RPBE": 2.51, "optB86b-vdW": 2.64}}, "lowest of these routes": {"r²SCAN": "by Al vacancies", "PBEsol": "by Al vacancies", "RPBE": "by Al vacancies", "optB86b-vdW": "by Al vacancies"}}, "Al-rich": {"lowest of these sites": {"r²SCAN": "Ru site", "PBEsol": "Ru site", "RPBE": "Ru site", "optB86b-vdW": "Ru site"}, "each route's highest saddle over the guest on its lowest site, eV": {"by Ru vacancies": {"PBEsol": 3.71, "RPBE": 3.36, "optB86b-vdW": 3.51}, "by Al vacancies": {"r²SCAN": 5.27, "PBEsol": 4.91, "RPBE": 4.6, "optB86b-vdW": 4.7}}, "lowest of these routes": {"r²SCAN": "by Ru vacancies", "PBEsol": "by Ru vacancies", "RPBE": "by Ru vacancies", "optB86b-vdW": "by Ru vacancies"}}}, "notes_on_the_results": {"doubts": ["The route by Ru vacancies has doubts, which its own record lists."]}, "run_times": ["r²SCAN relaxation of the perfect supercell, in our DFT code (125 atoms): 48 s on 16 vCPUs (AMD EPYC).", "r²SCAN single points at the full cutoff, on the fine mesh with a search for lower electronic states, and on the coarse mesh, in our DFT code, 3 runs (125 atoms): 29 to 35 s each on one H100.", "single points in PBEsol, RPBE, optB86b-vdW, in our DFT code, 3 runs (125 atoms): 12 to 17 s each on one H100.", "relaxations of a reference crystal or molecule in each functional, in our DFT code, 8 runs (1 to 5 atoms): 5 to 53 s each on 8 vCPUs (AMD EPYC).", "a search for single sites' forms with the learned potential PET-MAD-S 1.6, which only proposes structures, 2 runs (125 atoms): 159 to 192 s each on 4 vCPUs (AMD EPYC, Intel Xeon).", "r²SCAN relaxations of one site, in our DFT code, 2 runs (125 atoms): 317 to 369 s each on 8 vCPUs (AMD EPYC 9755)."]}